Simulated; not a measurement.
{"formula": "Rb2Pu2O7", "space_group": "Imma", "property": "band gap", "method": {"name": "HSE06, without phonons or spin–orbit coupling", "program": "dft", "known_error": "We have no test on such magnets, and in our tests on four magnetic dioxides of actinides HSE06 missed the measured gap by 0.3 eV on average."}, "notes": ["The least direct gap is taken within one spin.", "HSE06 with spin–orbit coupling isn't set up here for magnets.", "Spin–orbit coupling, which is left out, splits a partly filled f shell, and may change this gap markedly.", "Coordinates of k are in the reciprocal axes of the conventional cell.", "The remaining notes are on the crystal's structure and ground state.", "A partly filled 5f shell has several states in r²SCAN, and a calculation can end in one that is up to 0.1 eV per atom above the lowest, with another gap and another ranking of the magnetic orders.", "r²SCAN puts the filled 5f levels of plutonium too high and the empty ones too low, so the real gap may be much wider than r²SCAN's, as it was by 1.5 to 2 eV in our tests of three dioxides.", "The ground state's two gaps alone don't show whether spin–orbit coupling has inverted the bands.", "r²SCAN can choose the wrong magnetic order, or give one to a crystal that really has none."], "caution": "The crystal's structure or ground state is in some doubt; see the notes after the results.", "values": {"band_gap_eV": 2.24, "gap_type": "indirect", "valence_top_at": "Γ", "conduction_bottom_at": "zone-boundary point k = (0, 1, 0)", "least_direct_gap_eV": 2.32, "least_direct_gap_at": "Γ", "band_gap_with_spin_orbit_eV": null}, "structure": {"cell": {"a": 8.35, "b": 11.046, "c": 8.328}, "sites": [["Rb", "4a", 0, 0, 0], ["Rb", "4c", 0.25, 0.25, 0.25], ["Pu", "4b", 0, 0, 0.5], ["Pu", "4d", 0.25, 0.25, 0.75], ["O", "4e", 0, 0.25, 0.813], ["O", "8h", 0, 0.0843, 0.3119], ["O", "16j", 0.2109, 0.1263, 0.5881]], "relaxed_in": "r²SCAN", "starting_structure": "a calculated one from the Alexandria database"}, "ground_state": {"method": "r²SCAN", "program": "dft", "energy_above_hull_meV_per_atom": 25, "band_gap_eV": 0.63, "band_gap_with_spin_orbit_eV": 0.22, "magnetic_order": "ferrimagnetic"}, "notes_on_the_results": {"notes": ["Both edges belong to the majority spin.", "The remaining notes are on the crystal's structure and ground state.", "The crystal lies 25 meV per atom above another structure of this formula, one built by analogy with a form of Rb₂U₂O₇, in space group P-1.", "The ground state's moments on plutonium are the spins alone, without the orbital moments that spin–orbit coupling brings. The real moments on plutonium, and their order, may be quite different, or they may vanish."]}, "run_times": {"this_property": ["HSE06 single point with band energies, 2 runs (22 atoms, 3×3×3 k-mesh, bands at 7 k-points, spin-polarised): 13 to 25 min each on 16 vCPUs (Intel Xeon).", "PBEsol+U single point, 2 runs (22 atoms, 2×2×2 k-mesh, spin-polarised): 21 to 73 s each on 4 vCPUs (Intel Xeon).", "PBEsol+U search for the lowest filling of the orbitals (22 atoms, 2×2×2 k-mesh, spin-polarised, light settings): 81 s on 4 vCPUs (Intel Xeon).", "Together these used 10 vCPU-hours."]}}